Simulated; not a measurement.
{"formula": "LaCoO3", "space_group": "Pm-3m", "property": "electric field gradients and quadrupole couplings", "method": {"name": "r²SCAN+U (U = 2.3 eV on Co)", "program": "dft", "known_error": "In our tests on 74 crystals, none a known magnet or with a U, 83 quadrupole couplings lay typically 10% from the measured ones, but small ones can be far off, and in four salts with nearly degenerate d orbitals Fe's Mössbauer splittings were mostly 1.6 to 3 times too large."}, "notes": ["The gradients are for atoms at rest. Vzz is the tensor's principal value of largest size. A coupling is the size of eQVzz/h, for the isotope's tabulated quadrupole moment Q (Stone, IAEA, INDC(NDS)-0833, 2021).", "The remaining notes are on the crystal's structure and ground state.", "In a compound of low-spin Fe, Co or Ni without moments, the gap in r²SCAN+U can be too wide as well as too narrow."], "structure": {"cell": {"a": 3.793}, "sites": [["La", "1a", 0, 0, 0], ["Co", "1b", 0.5, 0.5, 0.5], ["O", "3c", 0, 0.5, 0.5]], "relaxed_in": "r²SCAN+U (U = 2.3 eV on Co)", "starting_structure": "a calculated one from the Materials Project"}, "values": {"sites": {"La": {"Vzz_1e21_V_per_m2": 0.0}, "Co": {"Vzz_1e21_V_per_m2": 0.0}, "O": {"Vzz_1e21_V_per_m2": 11.0, "asymmetry": 0.0, "Vzz_axis": "along ⟨100⟩ (towards a neighbouring Co)", "isotope": "17O", "quadrupole_coupling_size_MHz": 6.79, "highest_NQR_line_MHz": 2.04}}}, "ground_state": {"method": "r²SCAN+U", "program": "dft", "energy_above_hull_meV_per_atom": 42, "magnetic_order": "none"}, "notes_on_the_results": {"notes": ["Among the atoms of O, Vzz lies along 3 different directions.", "By Löwdin's projections, O's p orbital along the axis of Vzz holds 1.51 electrons, and the two across it 1.75 each on average. These counts move charge from anions to cations, so they compare only between sites with like neighbours, and to about 0.03 electron. In our tests such counts followed large changes of a gradient, but not always those of about 10%.", "The remaining notes are on the crystal's structure and ground state.", "The crystal lies 42 meV per atom above another structure of this formula, one from the Materials Project in space group R-3c."]}, "run_times": {"this_property": ["r²SCAN+U single point with electric field gradients (5 atoms, 686 k-points): 6 s on 4 vCPUs (AMD EPYC).", "r²SCAN+U single point (5 atoms, 686 k-points): 5 s on 4 vCPUs (AMD EPYC).", "Together these used 44 vCPU-seconds."]}}